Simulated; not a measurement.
{"formula": "Li2Pb2CuB4O10", "space_group": "C2/c", "property": "relaxed structure and formation energy", "method": {"name": "r²SCAN+U (U = 3 eV on Cu)", "program": "dft", "known_error": "On oxides, oxysalts and halides of mono- and divalent Cu in our tests, each left out of the fit of its elements' energies, it missed measured formation enthalpies by 0.02 eV per atom on average. Its competing phases and elements may have used one too. Put on one zero, their energies agreed within 0.13 meV per atom in nine of ten, but about one magnetic run in fifty ended in another state."}, "notes": ["A learned potential took the relaxation's first steps, and DFT finished it. No distortion of lower symmetry was looked for, except any that an order of spins or orbitals brings, so the crystal may be unstable against one.", "The values with spin–orbit coupling rest on a further run, with no atom moved and the spins started along c. All the others leave it out. In our tests on four compounds of Pb, formation energies lay 0.12 eV per atom below measured enthalpies on average without the coupling, and 0.03 below with it.", "The hull is built from a list of measured and predicted phases of these elements, in the same method. Most of those were relaxed by a learned potential and then loosely by DFT, which in a few left the potential's cell as it was.", "The energies of the metals with a U, and of O₂, F₂ and Cl₂, each have a shift that is fitted to measured formation enthalpies.", "A label such as B1 counts that element's sites, in the structure's order.", "Our list of phases has no other structure of this formula, so none was compared.", "In our tests on ten oxides and oxychlorides of divalent Cu, the gap in r²SCAN with a U missed measured ones by 0.4 eV on average, and was from 1.0 too narrow to 0.4 too wide.", "r²SCAN+U can choose the wrong magnetic order, or give one to a crystal that really has none.", "Where Cu is beyond divalent, the gap and the moments can be false: r²SCAN with a U gave both to LaCuO₃, whose films are paramagnetic metals (Wang et al., arXiv:2504.07369, 2025)."], "caution": "Some of these results are doubtful; see the notes after them.", "structure": {"cell": {"a": 16.78, "b": 4.814, "c": 13.907, "beta": 125.23}, "sites": [["Li", "8f", 0.1843, 0.1858, 0.1334], ["Pb", "8f", 0.0324, 0.1803, 0.6395], ["Cu", "4c", 0.25, 0.25, 0], ["B", "8f", 0.1257, 0.291, 0.4794], ["B", "8f", 0.1521, 0.3145, 0.3184], ["O", "8f", 0.0829, 0.1205, 0.5175], ["O", "8f", 0.1178, 0.187, 0.3796], ["O", "8f", 0.1267, 0.1953, 0.2157], ["O", "8f", 0.1671, 0.4645, 0.0293], ["O", "8f", 0.2031, 0.4446, 0.855]], "relaxed_in": "r²SCAN+U (U = 3 eV on Cu)", "before_relaxation": {"source": "a calculated one from the Materials Project", "space_group": "C2/c", "cell": {"a": 16.738, "b": 4.811, "c": 13.914, "beta": 125.34}, "sites": [["Li", "8f", 0.1838, 0.1839, 0.1327], ["Pb", "8f", 0.0321, 0.1828, 0.6396], ["Cu", "4c", 0.25, 0.25, 0], ["B", "8f", 0.1254, 0.2912, 0.4794], ["B", "8f", 0.1516, 0.3142, 0.318], ["O", "8f", 0.0833, 0.1197, 0.5182], ["O", "8f", 0.1165, 0.1885, 0.3787], ["O", "8f", 0.1268, 0.1944, 0.2157], ["O", "8f", 0.167, 0.4636, 0.0294], ["O", "8f", 0.203, 0.4444, 0.8551]]}}, "values": {"formation_energy_eV_per_atom": -2.206, "energy_above_hull_meV_per_atom": 3, "band_gap_eV": 2.45, "gap_is_direct": false, "least_direct_gap_eV": 3.03, "density_g_per_cm3": 5.03, "volume_Å3_per_atom": 12.08, "magnetic_order": "ferromagnetic", "kind_of_order_is_decided_in_this_method": false, "net_moment_μB_per_formula_unit": 1.0, "formation_energy_with_spin_orbit_eV_per_atom": -2.176, "band_gap_with_spin_orbit_eV": 2.43, "dimensions_of_bonding": 3, "is_polar": false, "nearest_neighbours_Å": {"B–O": 1.34, "Li–O": 1.87, "Cu–O": 1.93, "Pb–O": 2.23}, "neighbours": {"Li": "4 O at 1.87 to 2.12 Å [LiO₄, with angles of 90 to 142°]", "Pb": "5 O (3 at 2.23 to 2.39 and 2 at 2.96 to 2.98 Å) [distorted PbO₃ trigonal pyramid; 1 more O at 3.09 Å]", "Cu": "4 O (2 at 1.93 and 2 at 1.96 Å) [CuO₄ square]", "B1 and B2": "3 O at 1.34 to 1.41 Å", "O1": "1 B at 1.38 Å, 1 Li at 2.12 Å and 2 Pb at 2.31 and 2.39 Å", "O2": "2 B at 1.41 Å (127° apart) and 1 Pb at 2.96 Å", "O3": "1 B at 1.36 Å, 1 Li at 1.88 Å and 1 Pb at 2.23 Å", "O4": "1 B at 1.34 Å, 1 Li at 1.87 Å and 1 Cu at 1.96 Å", "O5": "1 B at 1.35 Å, 1 Li at 1.91 Å, 1 Cu at 1.93 Å and 1 Pb at 2.98 Å"}, "shortest_distances_of_other_pairs_Å": {"Li–Cu": 2.67, "Pb–B": 3.14, "Li–Pb": 3.14, "Li–Li": 3.59, "Pb–Pb": 3.79, "Pb–Cu": 3.96}, "lowest_mixture_of_other_formulas": [{"formula": "Pb2Cu(BO3)2", "space_group": "P2_1/c", "share_of_atoms": 0.579, "formation_energy_eV_per_atom": -1.897, "structure_is_from": "the Materials Project"}, {"formula": "LiBO2", "space_group": "I-42d", "share_of_atoms": 0.421, "formation_energy_eV_per_atom": -2.636, "structure_is_from": "the Materials Project"}], "energy_above_that_mixture_meV_per_atom": 3}, "notes_on_the_results": {"notes": ["The lowest orders that were compared lie within 1 meV per magnetic atom of each other, so in this method the crystal would order only below about 10 K, if at all, unless other pairs of spins couple more strongly.", "Through its 4 O, Li shares edges with 1 Pb and 1 Cu, and corners with 2 Pb and 4 B. Through its 5 O, Pb shares edges with 1 Li, 1 Pb and 1 B, and corners with 2 Li, 1 Cu and 4 B. Through its 4 O, Cu shares edges with 2 Li, and corners with 2 Pb and 4 B. Through its 3 O, B1 shares an edge with 1 Pb, and corners with 2 Li, 1 Pb, 1 Cu and 1 B (B–O–B 127°). Through its 3 O, B2 shares corners with 2 Li, 3 Pb, 1 Cu and 1 B (B–O–B 127°).", "The formation energy is relative to bcc Li, fcc Pb, Cu's fitted energy, α-rhombohedral B and O₂'s fitted energy.", "The relaxed crystal is itself among the listed phases, one from the Materials Project, and the Materials Project or the COD lists a sample in its space group.", "The magnetic order is undecided, since the lowest states are too close to rank with confidence.", "The gap depends on the order: in r²SCAN+U and on the same k-points, another state, with opposed spins and no net moment, has a gap that is 0.14 eV wider.", "Occupations of the d shells' natural orbitals, out of 1 for each spin, with U = 3 eV on Cu: Cu, majority 1.00 × 3, 0.99, 0.98 and minority 1.00 × 3, 0.98, 0.34.", "The electrons with a U may settle in several states, and this is the lowest that a search found in this cell.", "The band gap runs from the top of the valence bands at the zone-boundary point k = (1, 0, 0) in the majority spin to the bottom of the conduction bands at the zone-boundary point k = (0.5, 0.5, −0.5) in the other. The least direct gap within one spin lies at a point near k = (0, 0.49, 0). Here k is in the reciprocal axes of the conventional cell."]}, "run_times": {"relaxation_and_ground_state": ["The learned potential PET-MAD, first guess at the structure, which DFT may not use (38 atoms): 14 s on 4 vCPUs (AMD EPYC).", "r²SCAN+U single point, 16 runs (spin-polarised): from 11 s (38 atoms, 20 k-points) to 65 s (38 atoms, 108 k-points) on 16 vCPUs (AMD EPYC), summing to 5.8 min.", "r²SCAN+U single point (38 atoms, 20 k-points, light settings): 16 s on 4 vCPUs (AMD EPYC).", "r²SCAN+U search for the lowest filling of the orbitals, 2 runs (38 atoms, 9 k-points, spin-polarised, light settings): 29 to 72 s each on 4 vCPUs (AMD EPYC).", "r²SCAN+U relaxation (38 atoms, 20 k-points, spin-polarised, 7 steps): 33 s on 16 vCPUs (AMD EPYC).", "r²SCAN+U single point with band energies, 4 runs (38 atoms, spin-polarised): from 18 s (24 k-points, bands at 14 k-points) to 70 s (108 k-points, bands at 50 k-points) on 16 vCPUs (AMD EPYC), summing to 3.1 min.", "r²SCAN+U+SOC single point with band energies (38 atoms, 24 k-points, bands at 14 k-points): 3.3 min on 16 vCPUs (AMD EPYC).", "Together these used 3.6 vCPU-hours."]}}